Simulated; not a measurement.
{"formula": "CsPd(SO4)2", "space_group": "P-1", "property": "relaxed structure and formation energy", "method": {"name": "r²SCAN", "program": "dft", "known_error": "On oxides and halides in our tests, it missed measured formation enthalpies by 0.07 eV per atom and volumes by 1% on average. Its competing phases and elements may have used any of our builds. Put on one zero, their energies agreed within 0.13 meV per atom in nine of ten, but about one magnetic run in fifty ended in another state."}, "notes": ["A learned potential took the relaxation's first steps, and DFT finished it. No distortion of lower symmetry was looked for, except any that an order of spins or orbitals brings, so the crystal may be unstable against one.", "The hull is built from a list of measured and predicted phases of these elements, in the same method. Most of those were relaxed by a learned potential and then loosely by DFT, which in a few left the potential's cell as it was.", "In our tests the cohesive energies of 22 transition metals missed by 0.4 eV per atom on average, and a compound carries its elements' errors in proportion.", "A label such as O1 counts that element's sites, in the structure's order.", "r²SCAN can choose the wrong magnetic order, or give one to a crystal that really has none."], "caution": "Some of these results are doubtful; see the notes after them.", "values": {"formation_energy_eV_per_atom": -1.346, "energy_above_hull_meV_per_atom": 33, "cohesive_energy_eV_per_atom": 4.13, "band_gap_eV": 0.18, "gap_is_direct": false, "least_direct_gap_eV": 0.25, "density_g_per_cm3": 3.78, "volume_Å3_per_atom": 15.81, "magnetic_order": "ferromagnetic", "kind_of_order_is_decided_in_this_method": false, "net_moment_μB_per_formula_unit": 1.0, "dimensions_of_bonding": 3, "is_polar": false, "nearest_neighbours_Å": {"S–O": 1.44, "Pd–O": 1.97, "Cs–O": 3.16}, "neighbours": {"Cs": "12 O at 3.16 to 3.33 Å [distorted CsO₁₂ cuboctahedron]", "Pd": "4 O at 1.97 Å [PdO₄ square]", "S": "4 O at 1.44 to 1.53 Å", "O1": "1 S at 1.52 Å and 1 Pd at 1.97 Å (S–O–Pd 126°)", "O2": "1 S at 1.53 Å, 1 Pd at 1.97 Å (S–O–Pd 125°) and 1 Cs at 3.26 Å", "O3": "1 S at 1.45 Å and 3 Cs (1 at 3.16, 1 at 3.31 and 1 at 3.33 Å)", "O4": "1 S at 1.44 Å and 2 Cs at 3.27 and 3.30 Å"}, "lowest_mixture_of_other_formulas": [{"formula": "PdSO4", "space_group": "P4_2/m", "share_of_atoms": 0.5, "formation_energy_eV_per_atom": -1.07, "structure_is_from": "OQMD"}, {"formula": "Cs2S2O7", "space_group": "P-1", "share_of_atoms": 0.458, "formation_energy_eV_per_atom": -1.809, "structure_is_by_analogy": true}, {"formula": "O2", "space_group": "C2/m", "share_of_atoms": 0.042, "formation_energy_eV_per_atom": -0.028, "structure_is_from": "the Materials Project"}], "energy_above_that_mixture_meV_per_atom": 19}, "structure": {"cell": {"a": 4.225, "b": 5.166, "c": 9.198, "alpha": 77.67, "beta": 89.74, "gamma": 75.53}, "sites": [["Cs", "1a", 0, 0, 0], ["Pd", "1g", 0, 0.5, 0.5], ["S", "2i", 0.4599, 0.6268, 0.7246], ["O", "2i", 0.2165, 0.7293, 0.5903], ["O", "2i", 0.2418, 0.5746, 0.3193], ["O", "2i", 0.3302, 0.4687, 0.8487], ["O", "2i", 0.4515, 0.1355, 0.2474]], "relaxed_in": "r²SCAN", "before_relaxation": {"source": "a calculated one from the Alexandria database", "space_group": "P-1", "cell": {"a": 4.339, "b": 5.403, "c": 9.283, "alpha": 79.17, "beta": 89.69, "gamma": 76.98}, "sites": [["Cs", "1a", 0, 0, 0], ["Pd", "1g", 0, 0.5, 0.5], ["S", "2i", 0.4673, 0.6045, 0.7302], ["O", "2i", 0.2279, 0.7103, 0.5992], ["O", "2i", 0.2473, 0.5818, 0.3214], ["O", "2i", 0.34, 0.4454, 0.8494], ["O", "2i", 0.4411, 0.1714, 0.2337]]}}, "notes_on_the_results": {"notes": ["Through its 4 O, Pd shares corners with 4 S. Through its 4 O, S shares corners with 2 Pd. That count leaves out Cs.", "The formation energy is relative to bcc Cs, fcc Pd (ferromagnetic in r²SCAN, unlike the real metal; the moments lower that metal by about 10 meV per Pd atom), orthorhombic S₈ and O₂ molecules.", "The crystal lies 33 meV per atom above another structure of this formula, one from Alexandria in space group C2/m. That structure has a formation energy of −1.380 eV per atom and 15.8 Å³ per atom, and is listed with 12 atoms in its primitive cell. On its own mesh of k-points, that structure's gap is 0.7 eV in r²SCAN (a full calculation may find another magnetic order, and a gap that differs by about 1 eV).", "The magnetic order is undecided, since the lowest states are too close to rank with confidence.", "The band gap is indirect, from a point near k = (0.36, −0.16, 0.3) to a point near k = (0.24, 0.21, −0.37). Both edges of the gap belong to the minority spin. The least direct gap within one spin lies at a point near k = (0.29, 0.18, −0.43). Here k is in the reciprocal axes of the conventional cell.", "Without a U, the gap in r²SCAN of a compound with moments on an open d shell can be several times too narrow."]}, "run_times": {"relaxation_and_ground_state": ["The learned potential PET-MAD, first guess at the structure, which DFT may not use (12 atoms): 11 s on 4 vCPUs (AMD EPYC).", "r²SCAN single point, 2 runs (12 atoms): 15 s (72 k-points, light settings) and 19 s (48 k-points, spin-polarised) on 4 vCPUs (Intel Xeon).", "r²SCAN single point, 15 runs (spin-polarised): from 4 s (24 atoms, 36 k-points, light settings) to 26 s (24 atoms, 108 k-points) on 16 vCPUs, summing to 2.8 min.", "r²SCAN relaxation (12 atoms, 100 k-points, spin-polarised, 9 steps): 13 s on 16 vCPUs (AMD EPYC).", "r²SCAN single point with band energies, 3 runs (12 atoms, 216 k-points, spin-polarised): from 10 s (bands at 45 k-points) to 56 s (bands at 367 k-points) on 16 vCPUs, summing to 91 s.", "Together these used 76 vCPU-minutes."]}}